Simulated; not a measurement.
{"formula": "Ba2FeAs2", "space_group": "Ibam", "property": "electric field gradients and quadrupole couplings", "method": {"name": "r²SCAN+rVV10", "program": "dft", "known_error": "In our tests on 74 crystals, none a known magnet or with a U, 83 quadrupole couplings lay typically 10% from the measured ones, but small ones can be far off, and in four salts with nearly degenerate d orbitals Fe's Mössbauer splittings were mostly 1.6 to 3 times too large."}, "notes": ["The gradients are for atoms at rest. Vzz is the tensor's principal value of largest size. A coupling is the size of eQVzz/h, for the isotope's tabulated quadrupole moment Q (Stone, IAEA, INDC(NDS)-0833, 2021).", "The gradients are those of the magnetic state, whose order, uneven filling of the orbitals or slight distortion can give a site a gradient or an asymmetry that the structure's symmetry forbids. Where it makes a site's atoms differ, the largest is given. An NQR line leaves out the hyperfine field of that order, which would split it.", "The remaining notes are on the crystal's structure and ground state.", "r²SCAN puts the magnetic metals Cr, Fe and Co too low in energy beside many of their compounds, so one that has been made can seem unstable, most of all where that element is among its competing phases.", "r²SCAN+rVV10 can give a metal moments that are too large, or that the real one lacks, and can choose the wrong order."], "caution": "Some of these results are doubtful; see the notes after them.", "values": {"sites": {"Ba": {"Vzz_1e21_V_per_m2": -4.7, "asymmetry": 0.0, "isotope": "137Ba", "quadrupole_coupling_size_MHz": 26.8, "highest_NQR_line_MHz": 13.4}, "Fe": {"Vzz_1e21_V_per_m2": 1.3, "asymmetry": 0.23}, "As": {"Vzz_1e21_V_per_m2": -1.07, "asymmetry": 0.55, "Vzz_axis": "at 72° to its shortest bond (to Fe)", "isotope": "75As", "quadrupole_coupling_size_MHz": 8.05, "highest_NQR_line_MHz": 4.23}}}, "structure": {"cell": {"a": 6.939, "b": 13.45, "c": 6.353}, "sites": [["Ba", "8j", 0.1885, 0.3583, 0], ["Fe", "4a", 0, 0, 0.25], ["As", "8j", 0.1972, 0.1047, 0]], "relaxed_in": "r²SCAN+rVV10", "starting_structure": "a calculated one from the Open Quantum Materials Database"}, "ground_state": {"method": "r²SCAN+rVV10", "program": "dft", "energy_above_hull_meV_per_atom": 61, "magnetic_order": "antiferromagnetic", "kind_of_order_is_decided_in_this_method": false}, "notes_on_the_results": {"notes": ["By Löwdin's projections, As's p orbital along the axis of Vzz holds 1.39 electrons, and the two across it 1.36 each on average. These counts move charge from anions to cations, so they compare only between sites with like neighbours, and to about 0.03 electron. In our tests an imbalance of under 0.2 electron followed the gradient poorly.", "At Ba and Fe, a coarser mesh of k-points may change the gradient by up to a quarter, or by 0.04 × 10²¹ V/m² where it is small.", "The remaining notes are on the crystal's structure and ground state.", "The magnetic order is undecided, since the lowest states are too close to rank with confidence.", "The ground state's bands, in r²SCAN+rVV10, touch or overlap only slightly, and that functional can close a real gap."]}, "run_times": {"this_property": ["r²SCAN+rVV10 single point with electric field gradients, 2 runs (20 atoms, spin-polarised): 63 s (168 k-points) and 70 s (320 k-points) on 16 vCPUs (AMD EPYC).", "r²SCAN+rVV10 single point (20 atoms, 160 k-points, spin-polarised): 65 s on 16 vCPUs (AMD EPYC).", "Together these used 53 vCPU-minutes."]}}